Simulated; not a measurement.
{"formula": "YbPO4", "space_group": "I4_1/amd", "property": "a calculation that gave no result", "of": "the electronic and static permittivities, Born charges and optical vibrations at Γ", "method": {"name": "the dielectric response, starting from the crystal as relaxed in HSEsol", "program": "our DFT code", "in_general": "Perturbation theory gives the electronic permittivity and, except in most magnets, the Born charges. Where it can't take the ground state's functional, another stands in. Harmonic vibrations give the ions' part. Against measurements, r²SCAN's electronic permittivity was typically 5% off (HSE06's 2%), at worst 31% high or 66% low, and the top frequency 3%. Across 120 crystals, r²SCAN's static permittivity was typically 4% off below 20, and 21% above. Our DFT code gives the electrons' response and force constants. A repeat uses VASP. Our own scripts take slopes where runs give only forces or Berry phases, impose symmetry and sum rules, find the modes, and apply Gonze and Lee's formulas."}, "notes": ["Its times may leave out other runs that it had begun."], "structure": {"origin_choice": 2, "cell": {"a": 6.79, "c": 5.925}, "sites": [["Yb", "4a", 0, 0.75, 0.125], ["P", "4b", 0, 0.25, 0.375], ["O", "16h", 0, 0.0741, 0.2131]], "relaxed_in": "HSEsol", "starting_structure": "a measured one from the Crystallography Open Database"}, "notes_on_the_results": {"notes": ["The electrons, or their response, did not reach self-consistency."]}, "run_times": {"this_calculation": ["Our DFT code, HSEsol DFPT Γ-point phonons with their ground state, stopped by an error, 2 runs (24 atoms, 16 k-points, spin-polarised): 13 to 24 min each on 32 vCPUs (AMD EPYC)."]}}